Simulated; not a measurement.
{"material": "amorphous Si₆₃La₃₇ oxynitride with 30% N", "nominal_atomic_percent": {"La": 14.35, "N": 18.36, "O": 42.85, "Si": 24.44}, "how_its_cells_were_made": "The learned potential PET-MAD-S 1.6 cooled 6 melts of about 98 atoms (starting temperature 3900 to 4100 K) at 86 to 91 K/ps, with its pressure corrected to DFT's, to 45% of their starting temperature, and then to 300 K in a few ps. VASP, in r²SCAN+rVV10 without spin, then relaxed each glass's atoms and volume at 0 K. Springs kept the hot anions from pairing. So fast a quench leaves more disorder than a real glass has, and the composition may really crystallise or unmix.", "cell": "Number 6 of 6. One cell's values scatter about the glass's.", "atoms_in_the_cell": {"La": 14, "N": 18, "O": 42, "Si": 24}, "structure": {"method": "A learned potential's quench, last relaxed in r²SCAN+rVV10 by our DFT code.", "cubic_cell_side_angstrom": 11.031, "positions_angstrom": {"La": [[1.38, 8.4, 10.74], [0.13, 3.2, 4.67], [8.17, 10.9, 4.84], [8.06, 5.41, 0.88], [4.68, 9.69, 9.0], [5.69, 8.4, 5.46], [0.09, 10.73, 2.84], [1.53, 9.37, 5.99], [1.92, 1.35, 8.74], [8.55, 10.62, 9.11], [4.7, 0.86, 3.74], [6.63, 9.84, 1.32], [4.7, 4.2, 6.28], [8.85, 3.23, 7.89]], "N": [[6.03, 4.87, 4.32], [10.67, 7.27, 5.36], [1.32, 8.21, 3.61], [3.72, 5.73, 8.36], [1.95, 4.01, 1.51], [1.56, 5.3, 10.11], [6.93, 9.07, 9.71], [3.12, 1.97, 0.02], [1.45, 6.16, 7.38], [5.35, 10.36, 6.58], [7.73, 3.14, 1.72], [9.52, 6.73, 7.38], [4.52, 3.28, 2.25], [1.36, 1.02, 1.42], [4.49, 1.2, 8.54], [10.91, 10.92, 5.27], [5.89, 2.29, 10.83], [4.12, 4.46, 10.83]], "O": [[2.34, 9.68, 1.66], [8.02, 6.44, 5.08], [3.55, 5.06, 3.64], [8.05, 0.71, 0.18], [2.72, 8.35, 8.5], [10.55, 9.05, 1.06], [0.03, 2.09, 7.03], [0.04, 10.7, 8.08], [0.71, 5.35, 3.87], [4.58, 1.99, 5.91], [2.31, 3.52, 7.94], [2.79, 0.2, 6.9], [2.64, 10.48, 10.35], [3.56, 7.5, 6.13], [0.43, 2.95, 10.59], [8.92, 9.64, 2.89], [7.16, 1.61, 8.57], [2.95, 6.62, 0.96], [3.06, 10.1, 4.18], [6.14, 7.43, 7.72], [5.41, 6.0, 1.9], [10.5, 4.56, 6.36], [4.37, 0.17, 1.48], [10.57, 7.73, 9.66], [8.03, 7.83, 1.27], [8.22, 8.82, 5.97], [8.61, 3.96, 4.15], [10.21, 5.02, 9.17], [4.05, 7.97, 2.95], [2.35, 2.66, 3.95], [8.36, 3.35, 10.25], [10.0, 7.08, 2.78], [9.53, 1.7, 3.4], [6.19, 10.04, 3.62], [4.9, 8.36, 0.5], [8.17, 6.59, 9.63], [10.3, 5.18, 0.73], [6.98, 1.76, 3.99], [7.27, 4.24, 6.49], [8.93, 0.74, 6.99], [5.88, 6.26, 10.01], [5.56, 3.82, 8.64]], "Si": [[9.39, 8.36, 1.97], [2.9, 3.72, 2.91], [9.03, 7.44, 5.92], [4.39, 0.68, 6.91], [8.16, 2.6, 3.23], [4.89, 5.11, 9.47], [2.66, 5.11, 0.37], [0.27, 6.9, 3.79], [10.95, 6.08, 6.6], [2.12, 4.99, 8.48], [7.54, 4.87, 5.02], [10.56, 0.56, 6.78], [2.97, 7.06, 7.54], [2.85, 0.23, 0.8], [1.61, 2.49, 0.69], [4.39, 7.26, 1.52], [2.71, 8.94, 3.09], [0.03, 4.58, 10.52], [4.48, 2.89, 0.52], [5.08, 4.8, 2.99], [5.75, 2.15, 9.12], [6.8, 7.45, 9.2], [9.67, 6.62, 9.01], [7.6, 2.31, 0.25]]}}, "density": {"method": "The volume that VASP's r²SCAN+rVV10 gave after the learned potential's quench.", "known_error": "It was 4% from the measured density (root mean square) in 45 oxide glasses and dense films.", "g_per_cm3": 4.38}, "thermal_conductivity": {"method": "Calculated by the harmonic theory of Allen and Feldman, in r²SCAN+rVV10 without spin, by our plane-wave PAW DFT code. That relaxed the cell's atoms again at its volume, to 0.003 eV/Å, and found its force constants by perturbation theory, at 500 eV and Γ. They were interpolated to 4×4×4 wavevectors, with the long-ranged forces of the Born charges. A mode's diffusivity sums its couplings to the others by the heat flux, and we gave that sum's delta function a Gaussian's standard deviation of 1.3 meV, which is four spacings of the lower half of the modes. The modes have Bose–Einstein statistics, and the structure is frozen at every temperature. Anharmonicity, the long free paths of sound waves, any electrons' heat and a film's interfaces are left out.", "known_error": "It usually reads low, and it failed its check on films. For about 55 bulk oxide glasses at room temperature, it gave a median 0.8 of the measured value, and 0.65 to 1.1 for eight in ten. About a quarter of those were measured as diffusivities, which we multiplied by our own heat capacities. For 19 oxide and nitride films the median was 0.8 too, but that range was 0.5 to 1.6, and it predicted the changes between one laboratory's films no better than assuming none. In–Zn and In–Ga–Zn oxides read 0.45 to 0.75, and no oxide of Hf or Zr could be checked. Other temperatures are nearly unchecked, and the cold values can be much lower still, as Si₃N₄'s was at 100 K.", "at_300_k_w_per_m_k": 0.696, "along_x_y_and_z_at_300_k_w_per_m_k": [0.716, 0.675, 0.698], "by_temperature_w_per_m_k": {"100 K": 0.354, "150 K": 0.485, "200 K": 0.579, "250 K": 0.646, "300 K": 0.696, "400 K": 0.764, "500 K": 0.805, "600 K": 0.832}}, "dielectric_response": {"method": "Perturbation theory in r²SCAN+rVV10 by our DFT code, on a shifted 2×2×2 mesh, with the ions' part from the harmonic modes at Γ. One soft mode can dominate that part in a cell.", "known_error": "These weren't themselves checked against measurements. In 356 oxide cells both constants were a median 2% above those of a method in VASP, whose static constant erred by about 25% against measured oxides. That one was 1.6 to 1.8 times too high for five of nine films with much La or Zr, and only 0.4 to 0.6 of the four highest measured constants, those of Nb₂O₅, SrTa₂O₆, LaLuO₃ and a bismuth borate.", "electronic_dielectric_constant": 3.62, "static_dielectric_constant": 13.6, "mean_born_charges_e": {"La": 4.02, "N": -2.44, "O": -2.12, "Si": 3.19}}, "run_times": ["r²SCAN+rVV10 relaxation, perturbation theory with a field and Allen–Feldman sums in our DFT code (98 atoms): 534 s on 16 vCPUs (AMD EPYC)."]}